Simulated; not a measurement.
{"formula": "CsTlI2Br6", "space_group": "P-1", "property": "relaxed structure and formation energy", "method": {"name": "r²SCAN+rVV10", "program": "dft"}, "notes": ["DFT took every step of the relaxation. No distortion of lower symmetry was looked for, except any that an order of spins or orbitals brings, so the crystal may be unstable against one.", "The values with spin–orbit coupling rest on a further run, with no atom moved. All the others leave it out.", "The hull is built from a list of measured and predicted phases of these elements, in the same method. Most of those were relaxed by a learned potential and then loosely by DFT, which in a few left the potential's cell as it was.", "Without spin–orbit coupling, which lowers free atoms of Tl, Pb, Bi and Po, the cohesive energy is too high.", "A label such as Br1 counts that element's sites, in the structure's order.", "The formation energy is relative to bcc Cs, hcp Tl, solid I₂ and solid Br₂.", "Our list of phases has no other structure of this formula, so none was compared.", "The gap of a halide in r²SCAN+rVV10 is typically 25 to 35% too narrow, by our tests."], "caution": "Some of these results are doubtful; see the notes after them.", "structure": {"cell": {"a": 7.111, "b": 7.501, "c": 8.501, "alpha": 76.55, "beta": 74.77, "gamma": 63.75}, "sites": [["Cs", "1a", 0, 0, 0], ["Tl", "1h", 0.5, 0.5, 0.5], ["I", "2i", 0.3792, 0.2857, 0.0622], ["Br", "2i", 0.1503, 0.7411, 0.3993], ["Br", "2i", 0.2239, 0.3699, 0.7831], ["Br", "2i", 0.4446, 0.8205, 0.6646]], "relaxed_in": "r²SCAN+rVV10", "before_relaxation": {"source": "a calculated one from the Alexandria database", "space_group": "P-1", "cell": {"a": 7.424, "b": 8.342, "c": 8.481, "alpha": 75.4, "beta": 73.94, "gamma": 65.61}, "sites": [["Cs", "1a", 0, 0, 0], ["Tl", "1h", 0.5, 0.5, 0.5], ["I", "2i", 0.3996, 0.2781, 0.0715], ["Br", "2i", 0.1639, 0.6946, 0.3982], ["Br", "2i", 0.2405, 0.3555, 0.7965], ["Br", "2i", 0.4268, 0.8068, 0.6577]]}}, "values": {"formation_energy_eV_per_atom": -0.661, "energy_above_hull_meV_per_atom": 45, "cohesive_energy_eV_per_atom": 2.15, "band_gap_eV": 1.26, "gap_is_direct": false, "least_direct_gap_eV": 1.33, "density_g_per_cm3": 4.57, "volume_Å3_per_atom": 38.88, "magnetic_order": "none", "formation_energy_with_spin_orbit_eV_per_atom": -0.655, "band_gap_with_spin_orbit_eV": 1.23, "least_direct_gap_with_spin_orbit_eV": 1.3, "dimensions_of_bonding": 3, "is_polar": false, "nearest_neighbours_Å": {"Tl–Br": 2.57, "I–Br": 2.7, "Cs–Br": 3.64}, "neighbours": {"Cs": "6 Br (2 at 3.64, 2 at 3.67 and 2 at 3.69 Å) and 4 I (2 at 3.91 and 2 at 4.30 Å) [2 more I at 4.79 Å]", "Tl": "6 Br (2 at 2.57, 2 at 2.89 and 2 at 2.95 Å, the nearest two 180° apart)", "I": "2 Br at 2.70 and 2.72 Å (176° apart) and 2 Cs at 3.91 and 4.30 Å", "Br1": "1 Tl at 2.57 Å and 1 Cs at 3.67 Å", "Br2": "1 I at 2.70 Å, 1 Tl at 2.95 Å (I–Br–Tl 111°) and 1 Cs at 3.69 Å", "Br3": "1 I at 2.72 Å, 1 Tl at 2.89 Å (I–Br–Tl 117°) and 1 Cs at 3.64 Å"}, "lowest_mixture_of_other_formulas": [{"formula": "Cs3Tl2Br9", "space_group": "R-3c", "share_of_atoms": 0.467, "formation_energy_eV_per_atom": -1.289, "structure_is_by_analogy": true}, {"formula": "IBr", "space_group": "Cmcm", "share_of_atoms": 0.4, "formation_energy_eV_per_atom": -0.07, "structure_is_from": "the Materials Project"}, {"formula": "TlBr3", "space_group": "C2/m", "share_of_atoms": 0.133, "formation_energy_eV_per_atom": -0.577, "structure_is_by_analogy": true}], "energy_above_that_mixture_meV_per_atom": 45, "lower_form_from_a_second_start": {"space_group": "P-1", "cell": {"a": 7.388, "b": 6.853, "c": 8.293, "alpha": 88.31, "beta": 85.72, "gamma": 62.48}, "sites": [["Cs", "1a", 0, 0, 0], ["Tl", "1h", 0.5, 0.5, 0.5], ["I", "2i", 0.3232, 0.3465, -0.0158], ["Br", "2i", 0.2283, 0.8447, 0.3717], ["Br", "2i", 0.1546, 0.4835, 0.6966], ["Br", "2i", 0.4928, 0.808, 0.7342]]}}, "notes_on_the_results": {"notes": ["Started from a learned potential's guess instead, DFT relaxes the crystal into another form, with space group P-1 and 37.13 Å³ per atom, which is 14 meV per atom lower, and which the energy above the hull doesn't count.", "Neighbours in that form: Cs has 6 Br (2 at 3.52, 2 at 3.79 and 2 at 4.06 Å) and 4 I (2 at 3.99 and 2 at 4.07 Å) [2 more I at 4.45 Å]. Tl has 6 Br (2 at 2.56, 2 at 2.89 and 2 at 2.97 Å, the nearest two 180° apart). I has 2 Br at 2.71 and 2.72 Å (177° apart) and 2 Cs at 3.99 and 4.07 Å. Br1 has 1 Tl at 2.56 Å and 1 Cs at 3.52 Å. Br2 has 1 I at 2.71 Å, 1 Tl at 2.97 Å (I–Br–Tl 101°) and 1 Cs at 4.06 Å. Br3 has 1 I at 2.72 Å, 1 Tl at 2.89 Å (I–Br–Tl 119°) and 1 Cs at 3.79 Å.", "The other values and the later notes are of the crystal, and not of that form.", "No moments survive from a start with parallel spins.", "The band gap is indirect, from a point near k = (−0.05, 0.19, 0.18) to the zone-boundary point k = (0, 0, 0.5). The least direct gap lies at a point near k = (0.1, 0.11, 0.37). Here k is in the reciprocal axes of the conventional cell."], "on_the_method": {"known_error": "On compounds with a large volume per atom in our tests, it missed measured formation enthalpies by 0.06 eV per atom and volumes by 1.7% on average. Its competing phases and elements may have used any of our builds. Put on one zero, their energies agreed within 0.13 meV per atom in nine of ten, but about one magnetic run in fifty ended in another state."}}, "run_times": {"relaxation_and_ground_state": ["The learned potential PET-MAD, first guess at the structure, which DFT may not use (10 atoms): 23 s on 4 vCPUs (Intel Xeon).", "r²SCAN+rVV10 single point, 2 runs (10 atoms, spin-polarised): 11 s (30 k-points) and 12 s (3×3×3 k-mesh) on 16 vCPUs (Intel Xeon).", "r²SCAN+rVV10 single point (10 atoms, 18 k-points): 13 s on 4 vCPUs (Intel Xeon).", "r²SCAN+rVV10 relaxation, 7 runs (10 atoms): from 6 s (18 k-points, 2 steps) to 53 s (30 k-points, 15 steps) on 16 vCPUs (Intel Xeon), summing to 2.3 min.", "r²SCAN+rVV10 single point with band energies, 3 runs (10 atoms, 36 k-points): from 10 s (bands at 23 k-points) to 17 s (bands at 105 k-points) on 16 vCPUs (Intel Xeon), summing to 39 s.", "r²SCAN+rVV10+SOC single point with band energies (10 atoms, 18 k-points, bands at 15 k-points): 14 s on 16 vCPUs (Intel Xeon).", "Together these used 59 vCPU-minutes."]}}